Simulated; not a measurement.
{"property": "capture of carriers at a defect's level", "host": "crystalline InGaZnO₄, with Ga and Zn ordered in rows", "formula": "InGaZnO4", "space_group": "P2/m", "defect": "a vacancy of O next to a vacancy of Zn", "symbol": "v_O–v_Zn", "level": "(+2/+1)", "lies_on": "site 1 of O's 4 kinds (2 Ga and 2 Zn at a mean 1.99 Å in the crystal)", "method": "Every value is calculated by DFT, and not measured, in our plane-wave PAW DFT code. Each is under its method's name: the screened hybrid HSE06; DD-r²SCAN, which is r²SCAN with a share of 1/ε∞ = 0.247 of unscreened exact exchange; the middle-range hybrid HISS; or plain r²SCAN, whose gap is too narrow. The cell has 168 sites, on r²SCAN's lattice, with one mean-value k-point and smooth cutoffs centred on 510 eV (HSE06 and HISS) and 540 eV (DD-r²SCAN and r²SCAN). Each charge's start came from a search of many sites, shapes and spins in r²SCAN and HSE06, on an earlier build, or from further HSE06 relaxations that bettered it. HSE06 relaxed those starts. To find two states that a downhill path joins, one charge's structure is then given the other charge and relaxed. Each method relaxed both states at those spins, and followed each along the line through the minima, with closed shells kept unpolarised. Lower electronic states were searched for at both minima's structures, and not at the other points. The points take a looser SCF tolerance than the default, which moved a test's energy by under 0.2 meV. Where the carrier leaves its orbital on the defect, the difference of the two curves is extended as a straight line. Levels have Kumagai and Oba's correction (Phys. Rev. B 89, 195205), and count from that method's own band edges. The ions beyond the cell are added, as a second vibration that a point charge displaces, to the relaxation energies, Huang–Rhys factors, light, barriers and cross-sections. Cross-sections follow Alkauskas, Yan and Van de Walle (Phys. Rev. B 90, 075202), on each method's anharmonic curves. All take HSE06's electron–phonon coupling with the bands within 26 meV of the edge, uncorrected for the cell's charge, and a point charge's Sommerfeld factor at HSE06's harmonic mean mass. That analysis is by our own code. There is no spin–orbit coupling, dispersion term, vibrational entropy or narrowing of the gap by vibrations.", "lab_check": {"result": "This kind missed most of the marks that were set before it was compared with measurements. Only its levels passed. The figures are HSE06's, mostly for Si, Ge and GaN, and no gate oxide or silicon nitride was checked.", "levels": "Passed in HSE06 and DD-r²SCAN, and missed in the other two. 55 of 57 were found, and missed by 0.13 eV on average (10% of the gap), and by up to 0.67. DD-r²SCAN's missed by 0.13, HISS's by 0.18 and r²SCAN's by 0.28. Differences within a host missed by 0.14 eV, which is 90% of their mean size, though those over 0.2 eV had the right sign in 93% of pairs. The only three in oxides (Ga₂O₃ and ZnO) were all about 0.4 eV too shallow (34 to 71% of their depth). HSE06's gaps of GaN and AlN are 8% too narrow, and the other hybrids' 5 to 16% too wide. Oxides' gaps may be further off.", "relaxation_energies": "Missed. 20 were too large by 0.17 eV on average (53% of the measured mean), as an offset and not a factor, and the other hybrids' were larger still. In GaN about 0.07 eV of that comes from how the measured ones are defined. Changes within a host were good to 28%, and those over 0.1 eV had the right sign in 96% of pairs. Ten phonon energies were 37% too low, largely as they leave out the ions beyond the cell.", "light": "Missed. All 16 energies were too low, by 0.45 eV on average (17%; DD-r²SCAN's missed by 12% and HISS's by 11%) and by up to 1.3 in ZnO, though changes over 0.2 eV within a host all had the right sign. Ten widths in GaN were within 11% on average, but their order was unreliable.", "cross_sections": "Missed badly. 30 of 44 got a value. The 16 that release under three times their relaxation energy were off by a median factor of 10, and by up to 10⁵. The other 14 were off by a median factor of about 6,000, and by up to 10¹⁰ or more, nearly all too low, as were all 7 at attractive centres.", "barriers": "Missed. The cross-sections' own had a value for only 11, which missed by 0.02 eV on average, or as much as their size. Of the 16 classical barriers on the curves, 8 were under 0.1 eV, and the rest were 0.12 to 2.3 eV. So a high barrier or a small cross-section here doesn't show that the real capture is slow."}, "known_error": "A random sample, of 69 levels of 25 defects, was repeated in HSE06 in a cell about twice as large, at one k-point. In gaps over 2 eV the levels moved by 0.3% of the gap on average, the relaxation energies by 1.5% of their mean and the barriers by 5% of theirs. In narrower gaps those were 1.3%, 7% and 27%, the last mostly in a few cases. Cross-sections typically moved under twofold, but at worst by over 10⁵ (in Ge). By the later, fuller set of those repeats, about one in nine distances between the minima, and one in seven Huang–Rhys factors, moved by 10% or more. Searching 26 crossings in all coordinates changed their barriers by about 20% of their mean, and lowered 5 by over 0.1 eV. In a small cell, VASP's HSE06 repeated 172 sums of the two relaxation energies to 0.3% of their mean in the wider gaps, and to 0.5% in the narrower. In one more it ended in another electronic state, and was 55% higher. A barrier that rests on an extended curve is rough. Searching 61 defects again, with three times the random moves, found a lower state at 7 of their 183 stable charges (4%).", "definitions": "Q is the mass-weighted distance along the straight line from the higher charge's minimum (x = 0) to the lower's (x = 1). A charge's relaxation energy is its energy at the other's structure above its own minimum. Its phonon energy is from the cell's curvature along Q about that minimum, and its Huang–Rhys factor counts the phonons in its relaxation. A barrier on the curves is the least classical energy at which the two states meet, with the carrier at its band's edge. Tunnelling or a crossing off the line can make a real activation energy far lower, and a repulsive centre's field adds to it. Marcus's is (released − λ)²/4λ, for the mean relaxation energy λ, where the two are within twofold. A capture is inverted if it releases more than the final charge's relaxation energy. Light's energies are vertical ones, between the level and that band's edge. They're given where they lie in the gap and both charges keep the carrier on the defect, and don't show that it glows. A width is at half height, for a Gaussian. It takes one vibration along the line for all those in the cell, and so is narrower than they would give wherever soft and stiff ones both take part. A cross-section is for direct capture by many phonons alone, into one final structure, and is the coefficient over √(3kT/m), with the density-of-states mass. It leaves out capture through excited or hydrogen-like states, other vibrations, Auger capture and light, so a real one can be far larger. The carrier is taken to be in its band, though many oxides trap holes by themselves. A host's atom between the sites, with an empty site beside it, has sometimes just swung aside by about 1 Å, with its bonds whole. A small v is a vacancy.", "notes_with_values_in_HSE06_unless_they_name_another_method": ["Some of these results are doubtful; see the notes after them."], "band_gap_eV": {"HSE06": 3.02, "DD-r²SCAN": 4.08, "HISS": 4.04, "r²SCAN": 1.79}, "level_above_valence_band_eV": {"HSE06": 0.34, "DD-r²SCAN": 1.01, "HISS": 0.89}, "distance_between_the_minima_u½Å": {"HSE06": 5.25, "DD-r²SCAN": 5.69, "HISS": 5.82}, "longest_move_of_an_atom_Å": {"HSE06": 0.28, "DD-r²SCAN": 0.3, "HISS": 0.3}, "part_of_each_relaxation_energy_from_ions_beyond_the_cell_eV": 0.26, "states": [{"charge": 2, "net_spin_μB": 0, "structure_in_HSE06": "A 5-fold site of Zn is empty. A 4-fold site of O is empty. The two empty sites are 1.98 Å apart.", "relaxation_is_a_rough_one_from_an_extended_curve_in": "HSE06", "relaxation_energy_eV": {"HSE06": 1.27, "DD-r²SCAN": 1.19, "HISS": 1.43}, "phonon_energy_meV": {"HSE06": 23}, "Huang_Rhys_factor": {"HSE06": 47.0}}, {"charge": 1, "net_spin_μB": 1, "structure_in_HSE06": "A 5-fold site of Zn is empty. A 4-fold site of O is empty. The two empty sites are 1.98 Å apart.", "relaxation_energy_eV": {"HSE06": 1.13, "DD-r²SCAN": 1.26, "HISS": 1.34}, "phonon_energy_meV": {"HSE06": 27}, "Huang_Rhys_factor": {"HSE06": 36.0}}], "electron_capture": {"reaction": "v_O–v_Zn(+2) + e⁻ → v_O–v_Zn(+1)", "centre": "attractive", "energy_released_eV": {"HSE06": 2.68, "DD-r²SCAN": 3.07, "HISS": 3.16}, "Marcus's_barrier_eV": {"HSE06": 0.46, "DD-r²SCAN": 0.7, "HISS": 0.57}, "emitted_light_eV": {"HSE06": 1.56, "DD-r²SCAN": 1.82, "HISS": 1.82}, "its_width_at_0_K_eV": {"HSE06": 0.38}, "doubts_on_the_cross_section": "The coupling along the line is very weak, as it is where symmetry forbids it, so other vibrations, or a band just past the edge, may carry the capture. An attractive centre often captures much faster through its hydrogen-like states.", "direct_multiphonon_cross_section_at_300_K_cm²": {"HSE06": "under 1e-24"}, "in_HSE06": {"coupling_eV_per_u½Å": 0.0019, "coupling_taken_at": "v_O–v_Zn(+2)", "Sommerfeld_factor_at_300_K": 14.0}}, "hole_capture": {"reaction": "v_O–v_Zn(+1) + h⁺ → v_O–v_Zn(+2)", "centre": "repulsive", "energy_released_eV": {"HSE06": 0.34, "DD-r²SCAN": 1.01, "HISS": 0.89}, "barrier_rests_on_an_extended_curve_in": "HSE06", "barrier_on_the_curves_eV": {"HSE06": "0.2 to 0.3, by where the extension begins"}, "Marcus's_barrier_eV": {"HSE06": 0.16, "DD-r²SCAN": 0.01, "HISS": 0.05}, "absorbed_light_that_frees_the_carrier_eV": {"HSE06": 1.46, "DD-r²SCAN": 2.27, "HISS": 2.23}, "no_cross_section": "The curves give none."}, "agreement_between_methods": {"the_level_lies": {"in the gap's lower half": "HSE06, DD-r²SCAN and HISS"}, "the_electron's_capture_is": {"inverted": "HSE06, DD-r²SCAN and HISS"}, "the_hole's_capture_is": {"not inverted": "HSE06, DD-r²SCAN and HISS"}}, "atoms_in_HSE06": {"orbital_that_takes_the_carrier": "By Löwdin's projections at x = 0.5 and one k-point, which can make like atoms differ, it has 73% on O2 (mostly p) and 9% on O8 (mostly p), and 2% on the half of the atoms that is furthest from the defect.", "bonds_and_near_distances_that_change_most_Å_from_+2_to_+1": ["Ga3–O2 2.450 → 1.988", "Zn2–O3 2.432 → 2.197", "O11–Ga3 1.870 → 2.033", "O1–O2 3.001 → 3.146", "Zn2–O12 1.964 → 2.088", "In1–O1 2.118 → 2.223", "Ga4–O3 1.936 → 1.837", "O5–O2 2.863 → 2.781"], "shortest_distances_between_a_vacancy's_neighbours_Å": ["O–O 2.86 → 2.78 (2.72 in the perfect crystal)", "O–O 3.00 → 3.00 (2.97 in the perfect crystal)", "O–O 3.05 → 3.03 (2.92 in the perfect crystal)", "O–O 3.00 → 3.15 (3.07 in the perfect crystal)", "Ga–Ga 3.45 → 3.44 (3.08 in the perfect crystal)", "Ga–Zn 3.47 → 3.46 (3.19 in the perfect crystal)"], "columns": "atom | place at x = 0, in Å from the defect's middle | move to x = 1, in Å | moments at x = 0 and 1, in μB | Bader charges likewise", "nearest_atoms": ["O1 | -0.07 -1.01 -2.16 | 0.00 0.01 0.02 | 0.00 0.79 | -1.24 -0.79", "O2 | 1.74 -1.87 0.07 | 0.01 -0.04 0.18 | -0.80 0.02 | -0.78 -1.31", "O3 | -1.83 -2.03 0.04 | 0.02 0.01 0.04 | 0.77 0.04 | -0.80 -1.30", "Ga1 | 1.89 2.02 -0.11 | 0.01 0.00 0.01 | 0.00 0.00 | 1.94 1.94", "Zn1 | -1.89 1.98 -0.19 | -0.01 0.00 0.02 | 0.00 0.00 | 1.33 1.33", "O4 | 1.44 1.76 1.77 | 0.01 0.03 0.01 | 0.00 0.00 | -1.33 -1.33", "Ga2 | -0.02 0.89 2.53 | 0.00 0.01 0.00 | 0.00 0.00 | 1.96 1.96", "O5 | 0.04 -0.91 2.16 | 0.00 0.04 0.02 | 0.00 0.00 | -1.31 -1.32", "O6 | -1.52 1.85 1.93 | 0.00 0.02 0.00 | 0.00 0.00 | -1.33 -1.33", "O7 | 1.59 1.86 -1.93 | -0.04 0.00 0.01 | 0.00 0.00 | -1.32 -1.33", "Zn2 | -1.64 -1.90 2.46 | 0.00 -0.01 -0.20 | 0.02 0.00 | 1.36 1.37", "Ga3 | 1.60 -1.88 2.51 | 0.05 0.00 -0.28 | -0.01 0.00 | 1.98 2.00", "In1 | -0.04 0.88 -3.12 | -0.01 0.10 -0.04 | 0.00 0.01 | 1.98 1.98", "Ga4 | -3.45 -0.98 -0.16 | 0.09 -0.07 0.02 | 0.01 0.00 | 2.00 1.99", "O8 | 3.17 -1.03 1.98 | 0.12 0.08 0.11 | -0.08 0.00 | -1.30 -1.34", "O9 | -1.74 -3.81 1.99 | 0.00 -0.08 0.12 | 0.06 0.00 | -1.30 -1.34", "O10 | 1.68 -3.71 2.11 | 0.01 -0.09 0.09 | -0.02 0.00 | -1.32 -1.34", "O11 | 1.63 -1.89 4.38 | 0.01 -0.01 -0.12 | 0.00 0.00 | -1.33 -1.32", "O12 | -1.62 -1.89 4.43 | -0.01 -0.01 -0.07 | 0.00 0.00 | -1.30 -1.30"]}, "curves_in_HSE06": {"columns": "x | Q in u½Å | the cell's energy in eV above its own minimum, of v_O–v_Zn(+2) | of v_O–v_Zn(+1). Brackets mark a point that the curve leaves out, as one charge's electrons are changing their state there or before it, and a dash one that wasn't obtained.", "points": ["-0.83 | -4.37 | 1.412 | 3.512", "-0.56 | -2.94 | 0.614 | 2.318", "-0.30 | -1.57 | 0.167 | 1.481", "0.00 | 0.00 | 0.000 | 0.868", "0.25 | 1.31 | 0.103 | 0.602", "0.50 | 2.62 | 0.361 | 0.399", "0.75 | 3.94 | (0.579) | 0.132", "1.00 | 5.25 | (0.633) | 0.000", "1.27 | 6.67 | (0.935) | 0.207", "1.45 | 7.62 | – | 0.630", "1.65 | 8.65 | – | 1.439", "1.84 | 9.63 | – | 2.653"]}, "host_crystal": {"primitive_cell_Å": ["6.6346 0.0248 0.0275", "-1.6479 2.8543 0.0000", "1.6985 0.9806 8.6074"], "supercell_matrix": [[-2, -3, 1], [0, 3, -1], [-1, -3, -1]], "nearest_image_Å": 13.2, "means_over_directions_in_r²SCAN": {"optical_permittivity": 4.05, "static_permittivity": 11.9, "mean_longitudinal_optical_phonon_meV": 70}, "masses_of_one_band_and_valley_in_HSE06": {"electron": {"density_of_states": 0.25, "harmonic_mean": 0.25}, "hole": {"density_of_states": 2.1, "harmonic_mean": 1.7}}}, "notes_on_the_results": {"notes_with_values_in_HSE06_unless_they_name_another_method": ["This v_O–v_Zn(+2) lies 0.57 eV above the lowest that was found at that charge, and so is metastable. The level between the two charges' lowest states is at 0.91 eV from the valence band's edge.", "v_O–v_Zn(+2) has opposed moments, and may be a broken-symmetry stand-in for its true spin state.", "v_O–v_Zn(+1) is never the lowest charge (a negative U), by at least 0.17 eV: +2 and 0 are equal at 0.74 eV from the valence band's edge.", "In HSE06 the carrier changes its orbital on the defect between the minima. The curves keep to one orbital, so barriers beyond that change are less sure.", "In HSE06 a second electron changes its orbital between the two states, so a real capture probably passes through an excited state.", "In DD-r²SCAN and HISS the two states didn't keep one localised orbital and their own minima along the line, so there are no curves.", "In r²SCAN a carrier spread over the cell on relaxing, so there are no values."]}, "run_times": ["HSE06 relaxation and search for lower electronic states in our DFT code, 4 runs (166 atoms): 22 to 105 s each on one H100.", "HSE06 in our DFT code: both charges' relaxations, the points of both curves, and the searches for lower electronic states (166 atoms): 343 s on one H100.", "HSE06 relaxation of the perfect supercell, and band edges in the primitive cell, in our DFT code (168 atoms): 20 s on one H200.", "HSE06 electron–phonon couplings with the band edges in our DFT code (166 atoms): 232 s on one H100.", "DD-r²SCAN in our DFT code: both charges' relaxations, the points of both curves, and the searches for lower electronic states (166 atoms): 472 s on one H100.", "DD-r²SCAN relaxation of the perfect supercell, and band edges in the primitive cell, in our DFT code (168 atoms): 27 s on one H200.", "HISS in our DFT code: both charges' relaxations, the points of both curves, and the searches for lower electronic states (166 atoms): 421 s on one H100.", "HISS relaxation of the perfect supercell, and band edges in the primitive cell, in our DFT code (168 atoms): 41 s on one H200.", "r²SCAN in our DFT code: both charges' relaxations, the points of both curves, and the searches for lower electronic states (166 atoms): 2,469 s on 32 vCPUs (AMD EPYC 9755).", "r²SCAN relaxation of the perfect supercell, and band edges in the primitive cell, in our DFT code (168 atoms): 18 s on 32 vCPUs (AMD EPYC)."]}